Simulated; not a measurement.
{"formula": "V(C4O4)F·2H2O", "space_group": "P2_1/c", "property": "phonon spectrum", "method": {"name": "harmonic phonons by finite displacements in r²SCAN+U+rVV10", "program": "Our DFT code for the forces and phonopy 4.13 for the interpolation, with our own scripts for the force constants and sums", "known_error": "In our tests of r²SCAN, 11 of 136 crystals with a measured structure had an imaginary mode, and in 7 crystals whose lowest mode was at 20i to 73i cm⁻¹, VASP's lay within 9 cm⁻¹ of it."}, "notes": ["The force constants are from frozen waves at 8 distinct wavevectors, on a superlattice that is at least 7 Å across.", "The LO–TO splitting is from Born charges and ε∞ found by perturbation theory in our DFT code with PBEsol+U, on the crystal as relaxed in PBEsol+U, with a U of 2.4 eV on V, so the longitudinal modes and the highest frequency are less sure than the rest.", "The optical frequencies at Γ are without the shift of the longitudinal modes.", "The zone's boundary is listed only where a wave doubles the cell.", "The dispersion's lines are in the reciprocal axes of the conventional cell, and run from Γ up to the wave that doubles the primitive cell. A point with * is interpolated, which is least sure for the lowest branches, and can make a real mode imaginary. At ζ = 0 the longitudinal modes have their shift for that direction. On a superlattice under 10 Å across, a low mode with * can be off by half or more, as one was in our test of HfVGe. Only the lowest and the highest modes are listed, and … stands for the rest.", "A negative frequency is an imaginary one.", "Wavevectors q are in the reciprocal axes of the conventional cell.", "The remaining notes are on the crystal's structure and ground state.", "In our tests on oxides, the gap in r²SCAN with a U missed measured ones by 0.5 eV on average, and was about as often too wide as too narrow.", "r²SCAN+U+rVV10 can choose the wrong magnetic order, or give one to a crystal that really has none."], "caution": "Some of these results are doubtful; see the notes after them.", "values": {"has_imaginary_modes": true, "most_imaginary_frequency_cm-1": -25, "most_imaginary_at": "q = (1/2, 0, 0)", "highest_frequency_cm-1": 3371, "optical_frequencies_at_gamma_cm-1": [45, 70, 78, 93, 93, 102, 105, 137, 138, 140, 140, 152, 164, 169, 175, 180, 190, 191, 212, 214, 214, 232, 234, 250, 251, 260, 273, 275, 283, 303, 313, 380, 381, 393, 396, 479, 483, 489, 501, 553, 566, 567, 571, 573, 589, 611, 630, 632, 632, 653, 653, 663, 672, 754, 757, 789, 790, 813, 818, 849, 851, 866, 870, 917, 920, 924, 935, 1106, 1109, 1126, 1126, 1127, 1133, 1513, 1517, 1544, 1551, 1553, 1581, 1582, 1634, 1638, 1644, 1822, 1823, 2960, 2980, 2985, 3082, 3309, 3320, 3330, 3353], "highest_longitudinal_frequency_at_gamma_cm-1": 3371, "frequencies_at_zone_boundary_cm-1": {"q = (1/2, 0, 0)": [-25, 31, 32, 52, 56, 90, 97, 97, 112, 113, 118, 119, 150, 153, 173, 176, 179, 180, 194, 194, 204, 209, 210, 224, 234, 250, 257, 257, 264, 281, 288, 318, 374, 391, 410, 412, 425, 426, 428, 430, 474, 493, 540, 554, 581, 582, 631, 636, 636, 645, 648, 654, 663, 670, 675, 704, 758, 760, 786, 788, 802, 809, 826, 844, 860, 870, 901, 915, 944, 948, 1105, 1107, 1126, 1127, 1130, 1133, 1496, 1516, 1524, 1544, 1547, 1565, 1583, 1614, 1624, 1650, 1816, 1817, 2975, 2983, 2995, 3002, 3320, 3323, 3334, 3349], "q = (1/2, 1/2, 0)": [21, 21, 39, 39, 72, 72, 83, 83, 108, 108, 133, 133, 152, 152, 176, 176, 178, 178, 195, 195, 209, 209, 217, 217, 241, 241, 257, 257, 273, 273, 302, 302, 382, 382, 411, 411, 426, 426, 429, 429, 481, 481, 550, 550, 582, 582, 635, 635, 638, 638, 649, 649, 668, 668, 690, 690, 757, 757, 789, 789, 804, 804, 836, 836, 862, 862, 914, 914, 943, 943, 1106, 1106, 1126, 1126, 1132, 1132, 1505, 1505, 1527, 1527, 1572, 1572, 1584, 1584, 1643, 1643, 1817, 1817, 2971, 2971, 3005, 3005, 3321, 3321, 3341, 3341], "q = (0, 1/2, 0)": [28, 28, 49, 49, 69, 69, 85, 85, 107, 107, 141, 141, 145, 145, 150, 150, 174, 174, 188, 188, 204, 204, 218, 218, 223, 223, 248, 248, 275, 275, 282, 282, 318, 318, 386, 386, 392, 392, 483, 483, 497, 497, 564, 564, 567, 567, 582, 582, 624, 624, 634, 634, 653, 653, 668, 668, 756, 756, 789, 789, 816, 816, 849, 849, 869, 869, 917, 917, 935, 935, 1108, 1108, 1126, 1126, 1131, 1131, 1522, 1522, 1544, 1544, 1583, 1583, 1634, 1634, 1641, 1641, 1823, 1823, 2970, 2970, 3082, 3082, 3313, 3313, 3344, 3344], "q = (1/2, 0, 1/2)": [32, 32, 54, 54, 72, 72, 88, 88, 93, 93, 102, 102, 157, 157, 173, 173, 182, 182, 191, 191, 199, 199, 227, 227, 243, 243, 254, 254, 278, 278, 298, 298, 370, 370, 385, 385, 428, 428, 479, 479, 485, 485, 548, 548, 586, 586, 629, 629, 634, 634, 657, 657, 673, 673, 686, 686, 757, 757, 787, 787, 807, 807, 834, 834, 862, 862, 915, 915, 935, 935, 1107, 1107, 1126, 1126, 1130, 1130, 1502, 1502, 1519, 1519, 1561, 1561, 1603, 1603, 1638, 1638, 1817, 1817, 2983, 2983, 2999, 2999, 3321, 3321, 3336, 3336], "q = (1/2, 1/2, 1/2)": [33, 33, 56, 56, 77, 77, 80, 80, 89, 89, 100, 100, 157, 157, 176, 176, 176, 176, 186, 186, 216, 216, 236, 236, 236, 236, 251, 251, 275, 275, 298, 298, 373, 373, 383, 383, 428, 428, 480, 480, 481, 481, 550, 550, 585, 585, 629, 629, 634, 634, 659, 659, 675, 675, 680, 680, 757, 757, 789, 789, 807, 807, 835, 835, 860, 860, 921, 921, 930, 930, 1107, 1107, 1126, 1126, 1130, 1130, 1499, 1499, 1522, 1522, 1560, 1560, 1604, 1604, 1637, 1637, 1817, 1817, 2974, 2974, 3007, 3007, 3321, 3321, 3336, 3336], "q = (0, 0, 1/2)": [40, 40, 66, 66, 74, 74, 85, 85, 113, 113, 144, 144, 150, 150, 166, 166, 176, 176, 194, 194, 205, 205, 221, 221, 231, 231, 248, 248, 254, 254, 264, 264, 313, 313, 389, 389, 427, 427, 447, 447, 505, 505, 562, 562, 567, 567, 602, 602, 611, 611, 634, 634, 654, 654, 667, 667, 759, 759, 789, 789, 816, 816, 857, 857, 865, 865, 913, 913, 949, 949, 1108, 1108, 1128, 1128, 1131, 1131, 1542, 1542, 1548, 1548, 1591, 1591, 1612, 1612, 1640, 1640, 1822, 1822, 2978, 2978, 3014, 3014, 3327, 3327, 3347, 3347], "q = (0, 1/2, 1/2)": [44, 44, 76, 76, 77, 77, 90, 90, 101, 101, 148, 148, 151, 151, 158, 158, 178, 178, 199, 199, 203, 203, 227, 227, 230, 230, 238, 238, 252, 252, 263, 263, 319, 319, 389, 389, 426, 426, 445, 445, 508, 508, 560, 560, 568, 568, 600, 600, 615, 615, 634, 634, 654, 654, 668, 668, 760, 760, 789, 789, 818, 818, 850, 850, 872, 872, 906, 906, 953, 953, 1108, 1108, 1128, 1128, 1131, 1131, 1522, 1522, 1558, 1558, 1589, 1589, 1625, 1625, 1635, 1635, 1822, 1822, 2997, 2997, 3001, 3001, 3330, 3330, 3342, 3342]}, "dispersion_cm-1": {"(ζ, 0, 0)": {"ζ = 0": [0, 0, 0, 45, 70, 78, 93, 93, 102, 108, 137, 138, 140, 142, 152, 164, 169, "…", 3082, 3320, 3330, 3339, 3353], "ζ = 1/4*": [56, 57, 67, 70, 72, 84, 103, 105, 115, 117, 122, 124, 148, 151, 157, "…", 3019, 3324, 3328, 3338, 3344], "ζ = 1/2": [-25, 31, 33, 52, 56, 90, 97, 97, 112, 113, 118, 119, 150, 153, 173, "…", 3002, 3319, 3323, 3334, 3349]}, "(0, ζ, 0)": {"ζ = 0": [0, 0, 0, 45, 70, 81, 93, 93, 102, 105, 137, 138, 140, 140, 153, 168, 169, "…", 3109, 3309, 3320, 3334, 3353], "ζ = 1/4*": [15, 26, 36, 41, 68, 78, 87, 91, 104, 108, 137, 140, 142, 143, 151, "…", 3099, 3310, 3317, 3338, 3350], "ζ = 1/2": [28, 28, 49, 49, 69, 69, 85, 85, 107, 107, 141, 141, 145, 145, 150, 150, 174, 174, 188, 188, 204, 204, 218, 218, 223, 223, 248, 248, 275, 275, "…", 1823, 1823, 2970, 2970, 3083, 3083, 3313, 3313, 3344, 3344]}, "(0, 0, ζ)": {"ζ = 0": [0, 0, 0, 45, 70, 78, 93, 95, 102, 106, 137, 138, 140, 142, 152, 164, 169, "…", 3082, 3320, 3330, 3353, 3361], "ζ = 1/4*": [20, 29, 50, 73, 83, 85, 89, 94, 95, 117, 125, 133, 138, 153, 158, "…", 3055, 3323, 3330, 3349, 3355], "ζ = 1/2": [40, 40, 66, 66, 74, 74, 85, 85, 113, 113, 144, 144, 150, 150, 166, 166, 176, 176, 194, 194, 205, 205, 221, 221, 231, 231, 248, 248, 254, 254, "…", 1822, 1822, 2978, 2978, 3014, 3014, 3327, 3327, 3347, 3347]}}, "density_of_states": {"bin_width_cm-1": 200, "percent_of_modes": [21, 17, 10, 14, 10, 6, 0, 7, 3, 2, 0, 0, 0, 0, 2, 2, 4], "percent_imaginary": 0.1}, "mean_frequency_cm-1": null, "zero_point_energy_meV_per_atom": null, "vibrational_entropy_J_per_K_mol_atoms": null, "isochoric_heat_capacity_J_per_K_mol_atoms": null}, "structure": {"cell": {"a": 3.851, "b": 10.962, "c": 7.758, "beta": 103.7}, "sites": [["V", "2a", 0, 0, 0], ["H", "4e", 0.1341, 0.2326, 0.9864], ["H", "4e", 0.2139, 0.7016, 0.6849], ["C", "4e", 0.3269, 0.028, 0.3845], ["C", "4e", 0.4718, 0.0842, 0.5573], ["O", "4e", 0.0338, 0.6704, 0.5822], ["O", "4e", 0.1121, 0.067, 0.248], ["O", "4e", 0.434, 0.1862, 0.6223], ["F", "2b", 0.5, 0, 0]], "relaxed_in": "r²SCAN+U+rVV10 (U = 1 eV on V)", "starting_structure": "a measured one from the Crystallography Open Database"}, "ground_state": {"method": "r²SCAN+U+rVV10", "program": "our DFT code", "energy_above_hull_meV_per_atom": 180, "magnetic_order": "antiferromagnetic"}, "notes_on_the_results": {"notes": ["There are imaginary modes at 1 of the 8 wavevectors that were calculated. The lowest calculated mode is 25i cm⁻¹ at q = (1/2, 0, 0). It has 58% of its kinetic energy on O and 36% on F. F moves furthest. So the crystal would distort at 0 K, unless zero-point motion prevents it. Heat can make such a structure stable, which harmonic phonons can't show.", "The sums over the modes don't count as values, since they need every mode to be real. With every imaginary mode, which is 0.1% of all, taken as a real one of the same size, the sums over the zone give a mean frequency of 849 cm⁻¹, a zero-point energy of 157.9 meV per atom, and at 298 K an entropy of 13.9 and a heat capacity of 12.8 J/(K·mol of atoms). The lowest gap in the spectrum runs from 508 to 540 cm⁻¹.", "The forces are those of its calculated antiferromagnetic order at 0 K."]}, "run_times": {"this_property": ["Our DFT code, r²SCAN+U+rVV10 single point, 230 runs (spin-polarised): from 50 s (64 atoms, 48 k-points) to 10 min (128 atoms, 24 k-points) on 16 vCPUs, summing to 12 h.", "Our DFT code, PBEsol+U single point, 2 runs (64 atoms, 16 k-points, spin-polarised): 15 to 22 s each on 16 vCPUs (AMD EPYC).", "Our DFT code, PBEsol+U search for the lowest filling of the orbitals (64 atoms, 4 k-points, spin-polarised, light settings): 8.0 min on 4 vCPUs (Intel Xeon).", "Our DFT code, PBEsol+U relaxation, 3 runs (64 atoms, spin-polarised): from 18 s (20 k-points, 2 steps) to 82 s (60 k-points, 2 steps) on 16 vCPUs, summing to 2.4 min.", "Our DFT code, PBEsol+U single point with band energies, 3 runs (64 atoms, 60 k-points, spin-polarised): from 38 s (bands at 17 k-points) to 95 s (bands at 69 k-points) on 16 vCPUs, summing to 3.0 min.", "Our DFT code, PBEsol+U DFPT permittivity and Born charges with their ground state (64 atoms, 24 k-points, further k-points of its own for the field's response, spin-polarised): 2.9 min on 16 vCPUs (AMD EPYC).", "phonopy, phonon spectrum and thermal properties from given force constants (32 atoms): 33 s on 4 vCPUs (Intel Xeon).", "phonopy, phonon density of states from given force constants (32 atoms): 9 s on 4 vCPUs (Intel Xeon).", "phonopy, phonon dispersion from given force constants (32 atoms): 2 s on 4 vCPUs (Intel Xeon).", "Together these used 201 vCPU-hours."]}}